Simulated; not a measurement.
{"molecule": "CoF(OH)", "what": "How fluoro(hydroxo)cobalt ionises, takes up an electron and breaks into ions, in the gas", "formula": "HCoFO", "ligands": {"OH": "hydroxo"}, "about": "Each species is calculated as one molecule in vacuum, in its lowest form found. Molecules are chosen to fill series, and some have never been made.", "series": ["The ions of MF(OH), in the gas", "The ions of Co(OH)X, in the gas", "The ions of CoFX, in the gas", "The ions of CoFₙ(OH), in the gas", "The ions of CoF₂₋ₙ(OH)ₙ, in the gas", "Ions by the loss of F from MF(OH), in the gas", "Ions by the loss of X from Co(OH)X, in the gas", "Ions by the loss of F from CoFX, in the gas", "Ions by the loss of OH from MF(OH), in the gas", "Ions by the loss of OH from Co(OH)X, in the gas", "Ions by the loss of X from CoFX, in the gas", "Ions by the loss of OH from CoFₙ(OH), in the gas"], "method": {"program": "PySCF 2.15.1, with density fitting. Our own code converges most of its orbitals, by direct minimisation, moves the atoms, and does some of its sums in a faster order.", "structures": "Relaxed in ωB97X-D3(BJ) and def2-TZVP (def2-SVP on C and H past 12 atoms), with core potentials beyond Kr, and with diffuse s and p functions for an anion. Differences of its forces gave the harmonic vibrations. Hirshfeld's charges and spins rest on spherical, spin-restricted Hartree–Fock atoms in their ground configurations, with fractional fillings.", "search": "A neutral's shapes, conformers and spins were searched with the learned potential OrbMol-v2, and then with DFT. Each ion was relaxed in its likely spins, first in def2-SVP, from the neutral's structure, from forms that the potential proposed and, with up to 8 atoms, from stretched and bent ones. It's the lowest form that any start reached, even if its bonds changed. Other isomers weren't searched for, and may lie lower.", "energies": "Differences of single points on those structures, with all electrons and scalar relativity (X2C), in x2c-TZVPPall with diffuse s, p and d functions (on H, x2c-TZVPall with a diffuse s). Each electronic state is the lowest found in ωB97X-D3(BJ), and the other methods start from it. Open shells are unrestricted, and so is a singlet where that was found to lower it. The main method is ωB97M-V, whose VV10 term is added after convergence, and B2GP-PLYP is a double hybrid. Each species has the spin that is lowest in ωB97M-V, unless all three other functionals put another lower. PBE0, and r²SCAN more so, tend to spread a hole or an extra electron too widely, which makes such ions too stable. An anion counts only if it holds its electron, in ωB97M-V and at its own structure, since the energy of one that doesn't depends on the basis.", "CCSD(T)": "On BHandHLYP's determinant of the same state, in x2c-QZVPPall with diffuse s to f functions (on H, x2c-TZVPPall with diffuse s and p). The empty orbitals are cut to the natural ones with fillings over about 10⁻⁴, and MP2 adds the rest. The valence is correlated, with the outer core of groups 1 to 12 and the filled d shell of groups 13 and 14. It isn't extrapolated to a complete basis.", "shared_terms": "Every method's value includes the same spin–orbit shift, from two-component X2C with Boettger's screening, in a split-valence basis, with 30% exact and 70% non-collinear Slater exchange, whose spin part is scaled where a transition metal's spin would otherwise change. In tests that scaling itself lowered a state by up to 0.14 eV (2% of an ionisation energy), and which states had it isn't recorded. The shift can also miss much of a degenerate level's lowering, which matters most in small radicals of heavy metals. Adiabatic values and thresholds are for 0 K, with the same unscaled zero-point energies. Vertical ones have none. An affinity is positive where the anion lies below the neutral.", "neutrals_whose_search_was_refined_in_PBE0-D3(BJ)_in_dft": ["CoF", "OH"]}, "checks_against_measurements": ["On 24 measured vertical ionisation energies of transition metals' compounds (d⁰ and d¹⁰ halides and oxides, metallocenes and two carbonyls), ωB97M-V is off by a mean of 0.22 eV (2.3%), which passes the limit of 5% that was set beforehand, as do its trends. It had no case like this one, so this counts as unchecked.", "On 23 measured adiabatic ionisation energies of transition metals' compounds (small oxides, carbonyls, Cp compounds and three monofluorides), ωB97M-V is off by a mean of 0.22 eV (2.9%), which passes the limit of 5% that was set beforehand, as do its trends. It had no case like this one, so this counts as unchecked.", "On 36 measured adiabatic electron affinities of transition metals' compounds (mostly oxides and carbonyls, with only two halides), ωB97M-V is off by a mean of 0.20 eV (9.8%), which passes the limit of 12% that was set beforehand, as do its trends. It had no case like this one, so this counts as unchecked.", "On 14 measured vertical detachment energies (two thirds of them of metal halides' closed-shell anions), ωB97M-V is off by a mean of 0.13 eV (2.7%), but that is too few to judge. It gave no value for 1 more. Its mean signed error is -2.0%, and its largest is 0.22 eV. Its differences between related molecules are 17% off, and 5 of the 5 that are clearly not zero have the right sign. The other methods' mean errors are PBE0-D3(BJ) 11.1% on 14, r²SCAN-D4 15.0% on 14, B2GP-PLYP-D3(BJ) 5.4% on 14, CCSD(T) 1.2% on 14.", "On 16 measured thresholds of dissociative ionisation (of halomethanes, three hydrides and three carbonyls), ωB97M-V is off by a mean of 0.25 eV (2.1%), which passes the limit of 3% that was set beforehand, as do its trends. It had no case like this one, so this counts as unchecked.", "Vertical affinities and the other thresholds have no check of their own."], "check_of_the_search": "120 of these molecules, of up to 25 atoms, were drawn at random and calculated again from other starts, with twice the search. Of 63 main-group ones, 59 kept their ionisation energies and adiabatic affinity within 0.05 eV (about 0.5% of an ionisation energy), and in 1 a value changed by over 0.2 eV or only one search found the ion. Of 57 with a transition metal, 54 kept their ionisation energies and adiabatic affinity within 0.05 eV (about 0.5% of an ionisation energy), and in none a value changed by over 0.2 eV or only one search found the ion.", "check_in_a_second_code": "Psi4 1.11 repeated ωB97M-V's single points for 56 small molecules drawn at random, from its own first guess and with no search for the electronic state. Of 99 adiabatic ionisation energies and affinities, 88 agree within 0.02 eV (about 0.2% of an ionisation energy, or 1% of an affinity), and 9 differ by over 0.1 eV. In 8 of those Psi4's total energies are the higher, as they would be if it stopped in a higher state. The median difference is 0.3 meV. ", "doubts": ["Some of these results are doubtful; see the notes after them."], "ionisation": {"vertical_ionisation_energy": {"eV": {"ωB97M-V": 10.55, "PBE0-D3(BJ)": 10.23, "r²SCAN-D4": 9.9, "B2GP-PLYP-D3(BJ)": 10.8, "CCSD(T)": 10.5}, "agreement": "They agree on its sign, and span 0.90 eV (9% of ωB97M-V's).", "of_which_eV": {"spin–orbit": 0.0}}, "adiabatic_ionisation_energy": {"eV": {"ωB97M-V": 10.24, "PBE0-D3(BJ)": 9.92, "r²SCAN-D4": 9.61, "B2GP-PLYP-D3(BJ)": 10.16, "CCSD(T)": 10.04}, "agreement": "They agree on its sign, and span 0.63 eV (6% of ωB97M-V's).", "of_which_eV": {"zero-point": 0.01, "spin–orbit": 0.0}}, "the_ion's_relaxation_from_the_neutral's_structure_in_ωB97M-V_eV": -0.33, "the_orbital_that_is_emptied_in_ωB97M-V": {"percent_on": {"Co 3d": 97}, "rms_radius_Å": 0.7, "without_that_electron_it_is_a": "quintet"}}, "attachment": {"vertical_electron_affinity": {"eV": {"ωB97M-V": 1.49, "PBE0-D3(BJ)": 1.5, "r²SCAN-D4": 1.63, "B2GP-PLYP-D3(BJ)": 1.32, "CCSD(T)": 1.61}, "agreement": "They agree on its sign, and span 0.31 eV (21% of ωB97M-V's).", "of_which_eV": {"spin–orbit": 0.0}}, "adiabatic_electron_affinity": {"eV": {"ωB97M-V": 1.61, "PBE0-D3(BJ)": 1.58, "r²SCAN-D4": 1.7, "B2GP-PLYP-D3(BJ)": 1.42, "CCSD(T)": 1.67}, "agreement": "They agree on its sign, and span 0.28 eV (17% of ωB97M-V's).", "of_which_eV": {"zero-point": 0.02, "spin–orbit": 0.0}}, "anion's_vertical_detachment_energy": {"eV": {"ωB97M-V": 1.81, "PBE0-D3(BJ)": 1.72, "r²SCAN-D4": 1.98, "B2GP-PLYP-D3(BJ)": 1.53, "CCSD(T)": 1.81}, "agreement": "They agree on its sign, and span 0.45 eV (25% of ωB97M-V's).", "of_which_eV": {"spin–orbit": 0.0}}, "the_ion's_relaxation_from_the_neutral's_structure_in_ωB97M-V_eV": -0.1, "the_extra_electron's_orbital_in_the_relaxed_anion_in_ωB97M-V": {"percent_on": {"Co 3d": 50, "Co 4s": 46}, "rms_radius_Å": 1.5, "without_that_electron_it_is_a": "quartet"}}, "breaking": {"a_threshold_is": "The least energy that an electron has to bring, for two parts at rest in their lowest forms. An ion can appear later than that, since no barrier or rate of breaking is calculated, and attachment happens only at the molecule's resonances, which aren't calculated either. A negative threshold means that the step gives out energy. To break a bond into neutrals or an ion pair, an electron usually has to excite the molecule first, which can take several eV more than the energy given. Only the breaks that are listed were calculated, and another, such as one within a ligand or the loss of H2 or HX, may need less.", "breaks": [{"parts": [{"species": "Co(OH)", "name": "hydroxocobalt", "spins": {"Co(OH)": "triplet", "Co(OH)⁺": "quartet", "Co(OH)⁻": "quartet"}, "in_ωB97M-V_eV": {"adiabatic ionisation energy": 8.04, "adiabatic electron affinity": 1.09}}, {"species": "F", "name": "fluorine atom", "spins": {"F": "doublet", "F⁺": "triplet", "F⁻": "singlet"}, "in_ωB97M-V_eV": {"adiabatic ionisation energy": 17.43, "adiabatic electron affinity": 3.34}}], "thresholds": [{"bond dissociation energy at 0 K": "CoF(OH) → Co(OH) + F", "eV": {"ωB97M-V": 5.32, "PBE0-D3(BJ)": 5.27, "r²SCAN-D4": 5.41, "B2GP-PLYP-D3(BJ)": 5.53, "CCSD(T)": 5.49}, "agreement": "They agree on its sign, and span 0.26 eV (5% of ωB97M-V's).", "of_which_eV": {"zero-point": -0.06, "spin–orbit": -0.08}}, {"dissociative ionisation": "e⁻ + CoF(OH) → Co(OH)⁺ + F + 2 e⁻", "eV": {"ωB97M-V": 13.36, "PBE0-D3(BJ)": 13.21, "r²SCAN-D4": 13.48, "B2GP-PLYP-D3(BJ)": 13.34, "CCSD(T)": 13.43}, "agreement": "They agree on its sign, and span 0.27 eV (2% of ωB97M-V's).", "of_which_eV": {"zero-point": -0.06, "spin–orbit": -0.01}, "dissociation_energy_of_CoF(OH)⁺_into_these_in_ωB97M-V_eV": 3.13}, {"dissociative ionisation": "e⁻ + CoF(OH) → Co(OH) + F⁺ + 2 e⁻", "eV": {"ωB97M-V": 22.75, "PBE0-D3(BJ)": 22.7, "r²SCAN-D4": 22.94, "B2GP-PLYP-D3(BJ)": 22.9, "CCSD(T)": 22.82}, "agreement": "They agree on its sign, and span 0.24 eV (1% of ωB97M-V's).", "of_which_eV": {"zero-point": -0.06, "spin–orbit": -0.08}, "dissociation_energy_of_CoF(OH)⁺_into_these_in_ωB97M-V_eV": 12.52}, {"dissociative attachment": "e⁻ + CoF(OH) → Co(OH)⁻ + F", "eV": {"ωB97M-V": 4.24, "PBE0-D3(BJ)": 4.11, "r²SCAN-D4": 4.22, "B2GP-PLYP-D3(BJ)": 4.27, "CCSD(T)": 4.22}, "agreement": "They agree on its sign, and span 0.16 eV (4% of ωB97M-V's).", "of_which_eV": {"zero-point": -0.08, "spin–orbit": -0.01}, "dissociation_energy_of_CoF(OH)⁻_into_these_in_ωB97M-V_eV": 5.85}, {"dissociative attachment": "e⁻ + CoF(OH) → Co(OH) + F⁻", "eV": {"ωB97M-V": 1.99, "PBE0-D3(BJ)": 2.05, "r²SCAN-D4": 2.13, "B2GP-PLYP-D3(BJ)": 2.18, "CCSD(T)": 2.15}, "agreement": "They agree on its sign, and span 0.19 eV (10% of ωB97M-V's).", "of_which_eV": {"zero-point": -0.06, "spin–orbit": -0.08}, "dissociation_energy_of_CoF(OH)⁻_into_these_in_ωB97M-V_eV": 3.6}, {"ion pair": "e⁻ + CoF(OH) → Co(OH)⁺ + F⁻ + e⁻", "eV": {"ωB97M-V": 10.03, "PBE0-D3(BJ)": 9.99, "r²SCAN-D4": 10.19, "B2GP-PLYP-D3(BJ)": 9.99, "CCSD(T)": 10.09}, "agreement": "They agree on its sign, and span 0.20 eV (2% of ωB97M-V's).", "of_which_eV": {"zero-point": -0.06, "spin–orbit": 0.0}}]}, {"parts": [{"species": "CoF", "name": "cobalt monofluoride", "spins": {"CoF": "triplet", "CoF⁺": "quartet", "CoF⁻": "quartet"}, "in_ωB97M-V_eV": {"adiabatic ionisation energy": 8.71, "adiabatic electron affinity": 1.41}}, {"species": "OH", "name": "hydroxyl radical", "spins": {"OH": "doublet", "OH⁺": "triplet", "OH⁻": "singlet"}, "in_ωB97M-V_eV": {"adiabatic ionisation energy": 12.98, "adiabatic electron affinity": 1.7}}], "thresholds": [{"bond dissociation energy at 0 K": "CoF(OH) → CoF + OH", "eV": {"ωB97M-V": 4.21, "PBE0-D3(BJ)": 4.19, "r²SCAN-D4": 4.31, "B2GP-PLYP-D3(BJ)": 4.41, "CCSD(T)": 4.44}, "agreement": "They agree on its sign, and span 0.25 eV (6% of ωB97M-V's).", "of_which_eV": {"zero-point": -0.11, "spin–orbit": -0.09}}, {"dissociative ionisation": "e⁻ + CoF(OH) → CoF⁺ + OH + 2 e⁻", "eV": {"ωB97M-V": 12.92, "PBE0-D3(BJ)": 12.82, "r²SCAN-D4": 13.1, "B2GP-PLYP-D3(BJ)": 12.88, "CCSD(T)": 13.0}, "agreement": "They agree on its sign, and span 0.28 eV (2% of ωB97M-V's).", "of_which_eV": {"zero-point": -0.1, "spin–orbit": -0.01}, "dissociation_energy_of_CoF(OH)⁺_into_these_in_ωB97M-V_eV": 2.69}, {"dissociative ionisation": "e⁻ + CoF(OH) → CoF + OH⁺ + 2 e⁻", "eV": {"ωB97M-V": 17.19, "PBE0-D3(BJ)": 17.15, "r²SCAN-D4": 17.3, "B2GP-PLYP-D3(BJ)": 17.34, "CCSD(T)": 17.36}, "agreement": "They agree on its sign, and span 0.21 eV (1% of ωB97M-V's).", "of_which_eV": {"zero-point": -0.15, "spin–orbit": -0.09}, "dissociation_energy_of_CoF(OH)⁺_into_these_in_ωB97M-V_eV": 6.95}, {"dissociative attachment": "e⁻ + CoF(OH) → CoF⁻ + OH", "eV": {"ωB97M-V": 2.8, "PBE0-D3(BJ)": 2.71, "r²SCAN-D4": 2.78, "B2GP-PLYP-D3(BJ)": 2.83, "CCSD(T)": 2.84}, "agreement": "They agree on its sign, and span 0.13 eV (5% of ωB97M-V's).", "of_which_eV": {"zero-point": -0.12, "spin–orbit": -0.01}, "dissociation_energy_of_CoF(OH)⁻_into_these_in_ωB97M-V_eV": 4.41}, {"dissociative attachment": "e⁻ + CoF(OH) → CoF + OH⁻", "eV": {"ωB97M-V": 2.51, "PBE0-D3(BJ)": 2.62, "r²SCAN-D4": 2.7, "B2GP-PLYP-D3(BJ)": 2.67, "CCSD(T)": 2.66}, "agreement": "They agree on its sign, and span 0.19 eV (8% of ωB97M-V's).", "of_which_eV": {"zero-point": -0.11, "spin–orbit": -0.09}, "dissociation_energy_of_CoF(OH)⁻_into_these_in_ωB97M-V_eV": 4.12}, {"ion pair": "e⁻ + CoF(OH) → CoF⁺ + OH⁻ + e⁻", "eV": {"ωB97M-V": 11.22, "PBE0-D3(BJ)": 11.24, "r²SCAN-D4": 11.49, "B2GP-PLYP-D3(BJ)": 11.14, "CCSD(T)": 11.22}, "agreement": "They agree on its sign, and span 0.35 eV (3% of ωB97M-V's).", "of_which_eV": {"zero-point": -0.1, "spin–orbit": -0.01}}]}], "notes": ["In ωB97M-V the lowest dissociative ionisation here is e⁻ + CoF(OH) → CoF⁺ + OH + 2 e⁻, at 12.92 eV. It's the lowest in the other methods too.", "In ωB97M-V the lowest dissociative attachment here is e⁻ + CoF(OH) → Co(OH) + F⁻, at 1.99 eV. It's the lowest in the other methods too."]}, "structures": [{"species": "CoF(OH)", "spin": "quartet", "⟨S²⟩_in_ωB97M-V": 3.77, "spins_relaxed": ["doublet", "quartet"], "starts_relaxed": {"by the learned potential": 30, "by DFT": 11}, "in_ωB97X-D3(BJ)": {"parts": [{"part": "Co", "count": 1, "Hirshfeld_charge_e": 0.6, "Hirshfeld_spin": 2.75}, {"part": "F", "count": 1, "distances_Å": {"Co–F": 1.755}, "Hirshfeld_charge_e": -0.34, "Hirshfeld_spin": 0.1}, {"part": "OH", "count": 1, "distances_Å": {"Co–O": 1.759}, "Hirshfeld_charge_e": -0.25, "Hirshfeld_spin": 0.15}], "angles_degrees": {"F–Co–O": [174]}, "zero_point_energy_eV": 0.384, "harmonic_wavenumbers_cm⁻¹": "133 160 592 617 761 3931", "atoms_Å": "Co 0.000 0.000 0.000; F 1.410 -0.664 -0.808; O -1.346 0.828 0.772; H -2.096 0.413 1.200"}}, {"species": "CoF(OH)⁺", "spin": "quintet", "⟨S²⟩_in_ωB97M-V": 6.02, "spins_relaxed": ["singlet", "triplet", "quintet", "septet"], "starts_relaxed": {"by the learned potential": 58, "by DFT": 13}, "in_ωB97X-D3(BJ)": {"parts": [{"part": "Co", "count": 1, "Hirshfeld_charge_e": 1.05, "Hirshfeld_spin": 3.12}, {"part": "F", "count": 1, "distances_Å": {"Co–F": 1.676}, "Hirshfeld_charge_e": -0.15, "Hirshfeld_spin": 0.3}, {"part": "OH", "count": 1, "distances_Å": {"Co–O": 1.666}, "Hirshfeld_charge_e": 0.1, "Hirshfeld_spin": 0.58}], "angles_degrees": {"F–Co–O": [180]}, "zero_point_energy_eV": 0.395, "harmonic_wavenumbers_cm⁻¹": "76 84 368 372 742 932 3795", "atoms_Å": "Co 0.000 0.000 0.000; F 1.371 -0.517 -0.814; O -1.366 0.517 0.801; H -2.164 0.820 1.259"}}, {"species": "CoF(OH)⁻", "spin": "triplet", "⟨S²⟩_in_ωB97M-V": 2.07, "spins_relaxed": ["singlet", "triplet", "quintet"], "starts_relaxed": {"by the learned potential": 40, "by DFT": 11}, "in_ωB97X-D3(BJ)": {"parts": [{"part": "Co", "count": 1, "Hirshfeld_charge_e": -0.14, "Hirshfeld_spin": 1.91}, {"part": "F", "count": 1, "distances_Å": {"Co–F": 1.824}, "Hirshfeld_charge_e": -0.44, "Hirshfeld_spin": 0.04}, {"part": "OH", "count": 1, "distances_Å": {"Co–O": 1.836}, "Hirshfeld_charge_e": -0.42, "Hirshfeld_spin": 0.04}], "angles_degrees": {"F–Co–O": [176]}, "zero_point_energy_eV": 0.366, "harmonic_wavenumbers_cm⁻¹": "151 163 488 606 636 3859", "atoms_Å": "Co 0.000 0.000 0.000; F 1.453 -0.788 -0.771; O -1.413 0.909 0.741; H -2.019 0.295 1.164"}}], "notes_on_the_results": {"doubts": ["In B2GP-PLYP-D3(BJ), CoF(OH) slid away from the electronic state that it started in.", "In the reference determinant of CCSD(T), CoF(OH)⁻ is a mixture of spins (⟨S²⟩ is 2.36, against 2.00 for a pure triplet), which makes CCSD(T) and B2GP-PLYP-D3(BJ) less sure.", "In ωB97M-V, Co(OH) is a mixture of spins (⟨S²⟩ is 2.29, against 2.00 for a pure triplet), and no energy is corrected for that.", "The methods disagree on the spin of CoF: the quintet is lower in B2GP-PLYP-D3(BJ), by up to 0.10 eV. The relaxed CoF is taken as the triplet in every method.", "In ωB97M-V, CoF is a mixture of spins (⟨S²⟩ is 2.34, against 2.00 for a pure triplet), and no energy is corrected for that.", "The lowest state of CoF(OH)⁺ at the neutral's structure differs from the neutral's by more than one electron's orbital, so a spectrum's first strong band may be another's.", "In the reference determinant of CCSD(T), CoF(OH)⁻ at the neutral's structure is a mixture of spins (⟨S²⟩ is 2.34, against 2.00 for a pure triplet), which makes CCSD(T) and B2GP-PLYP-D3(BJ) less sure."]}, "run_times": ["search over shapes, conformers and spins, with the learned potential OrbMol-v2, 2 runs (3 to 4 atoms): 12 to 17 s each on 4 vCPUs (AMD EPYC).", "ωB97X-D3(BJ) relaxations of a neutral species, with its vibrations, and its single points in four functionals and with spin–orbit coupling, and its ions at that structure, its Hartree–Fock orbitals and its dipole in small fields, in PySCF, 5 runs (1 to 4 atoms): 14 to 643 s each on 4 vCPUs (AMD EPYC).", "CCSD(T) in a quadruple-zeta basis, in PySCF, 12 runs (2 to 4 atoms): 43 to 385 s each on 8 vCPUs (AMD EPYC, Intel Xeon).", "search over the ions' shapes, conformers and spins, with the learned potential OrbMol-v2, 2 runs (3 to 4 atoms): 22 to 47 s each on 4 vCPUs (AMD EPYC, Intel Xeon).", "ωB97X-D3(BJ) relaxations of a cation, with its vibrations, and its single points in four functionals and with spin–orbit coupling, in PySCF, 5 runs (1 to 4 atoms): 10 to 630 s each on 4 vCPUs (AMD EPYC, Intel Xeon).", "ωB97X-D3(BJ) relaxations of an anion, with its vibrations, and its single points in four functionals and with spin–orbit coupling, in PySCF, 5 runs (1 to 4 atoms): 13 to 562 s each on 4 vCPUs (AMD EPYC).", "CCSD(T) in a quadruple-zeta basis, in PySCF, 6 runs (1 to 2 atoms): 7 to 8 s each on 4 vCPUs (AMD EPYC)."]}